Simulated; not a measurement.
{"formula": "Ca10Ge16B6O51", "space_group": "Pba2", "property": "relaxed structure and ground state", "method": {"name": "r²SCAN", "program": "dft", "in_general": "The crystal is relaxed with density functional theory in a plane-wave PAW code, using r²SCAN, a meta-GGA functional, with spin. DFT starts from a learned potential's guess (PET-MAD or PET-OMat) where that lies near the starting structure, and from the starting structure too where the guess goes far. A few collinear magnetic orders are tried wherever a moment survives, and the relaxation keeps the starting symmetry unless such an order lowers it. All this is at 0 K, for perfectly ordered crystals, without zero-point energy, spin–orbit coupling, a Hubbard U or long-range dispersion forces."}, "structure": {"cell": {"a": 15.12, "b": 26.385, "c": 4.721}, "sites": [["Ca", "4c", 0.0071, 0.0991, 0], ["Ca", "4c", 0.1159, 0.7957, 0.0122], ["Ca", "4c", 0.1384, 0.6462, 0.9993], ["Ca", "4c", 0.1466, 0.2234, 0.0136], ["Ca", "4c", 0.2451, 0.9244, 0.0307], ["Ge", "4c", 0.0091, 0.7155, 0.5129], ["Ge", "4c", 0.0412, 0.4224, 0.5204], ["Ge", "4c", 0.0808, 0.3461, 0.0206], ["Ge", "4c", 0.1073, 0.9941, 0.5119], ["Ge", "4c", 0.1468, 0.5252, 0.5167], ["Ge", "4c", 0.1887, 0.1296, 0.5192], ["Ge", "4c", 0.2154, 0.0493, 0.019], ["Ge", "4c", 0.215, 0.3231, 0.5248], ["B", "4c", 0.0197, 0.1781, 0.4808], ["B", "4c", 0.1236, 0.8811, 0.4903], ["B", "4c", 0.2006, 0.7228, 0.5509], ["O", "2a", 0, 0, 0.6757], ["O", "4c", 0.0022, 0.3822, 0.7898], ["O", "4c", 0.0058, 0.2283, 0.3249], ["O", "4c", 0.0173, 0.6681, 0.2546], ["O", "4c", 0.0251, 0.1812, 0.7741], ["O", "4c", 0.0499, 0.854, 0.3614], ["O", "4c", 0.0566, 0.5559, 0.3547], ["O", "4c", 0.0677, 0.2888, 0.7874], ["O", "4c", 0.103, 0.1583, 0.3313], ["O", "4c", 0.1065, 0.4699, 0.6842], ["O", "4c", 0.1114, 0.4008, 0.2497], ["O", "4c", 0.1109, 0.7183, 0.6966], ["O", "4c", 0.1117, 0.0411, 0.2482], ["O", "4c", 0.1162, 0.9348, 0.3444], ["O", "4c", 0.1289, 0.8821, 0.7835], ["O", "4c", 0.1449, 0.0914, 0.7883], ["O", "4c", 0.1471, 0.3015, 0.2518], ["O", "4c", 0.1767, 0.3638, 0.7899], ["O", "4c", 0.1845, 0.9938, 0.7897], ["O", "4c", 0.187, 0.5652, 0.7856], ["O", "4c", 0.2006, 0.7225, 0.2592], ["O", "4c", 0.2034, 0.8575, 0.3413], ["O", "4c", 0.2208, 0.5045, 0.2513], ["O", "4c", 0.239, 0.7698, 0.6969], ["O", "4c", 0.2455, 0.6034, 0.2514], ["O", "4c", 0.2477, 0.1783, 0.6942]], "relaxed_in": "r²SCAN", "starting_structure": "a measured one from the Crystallography Open Database", "before_relaxation": {"space_group": "Pba2", "cell": {"a": 15.119, "b": 26.338, "c": 4.714}, "sites": [["Ca", "4c", 0.0071, 0.0986, 0], ["Ca", "4c", 0.1161, 0.7956, 0.0095], ["Ca", "4c", 0.138, 0.6457, 0.9988], ["Ca", "4c", 0.1468, 0.2235, 0.0119], ["Ca", "4c", 0.2459, 0.9247, 0.0261], ["Ge", "4c", 0.0088, 0.7155, 0.5107], ["Ge", "4c", 0.0412, 0.4223, 0.517], ["Ge", "4c", 0.0807, 0.3461, 0.018], ["Ge", "4c", 0.1074, 0.9942, 0.511], ["Ge", "4c", 0.147, 0.5252, 0.5138], ["Ge", "4c", 0.1885, 0.1293, 0.5162], ["Ge", "4c", 0.2154, 0.0493, 0.0168], ["Ge", "4c", 0.2147, 0.3232, 0.5212], ["B", "4c", 0.0198, 0.1785, 0.4807], ["B", "4c", 0.1249, 0.8808, 0.4898], ["B", "4c", 0.2007, 0.7227, 0.5388], ["O", "2a", 0, 0, 0.6728], ["O", "4c", 0.0018, 0.3822, 0.7872], ["O", "4c", 0.0064, 0.2285, 0.3211], ["O", "4c", 0.0176, 0.6677, 0.2529], ["O", "4c", 0.0253, 0.1812, 0.7718], ["O", "4c", 0.0499, 0.854, 0.3587], ["O", "4c", 0.057, 0.5561, 0.3537], ["O", "4c", 0.0675, 0.2891, 0.7823], ["O", "4c", 0.1031, 0.158, 0.3273], ["O", "4c", 0.1071, 0.47, 0.6805], ["O", "4c", 0.1112, 0.4007, 0.2461], ["O", "4c", 0.1114, 0.7183, 0.6914], ["O", "4c", 0.1118, 0.0413, 0.2458], ["O", "4c", 0.1161, 0.9351, 0.3399], ["O", "4c", 0.1291, 0.8822, 0.7827], ["O", "4c", 0.1448, 0.0909, 0.7845], ["O", "4c", 0.1466, 0.3016, 0.2507], ["O", "4c", 0.1763, 0.3639, 0.7859], ["O", "4c", 0.1844, 0.9942, 0.7861], ["O", "4c", 0.1877, 0.5651, 0.7825], ["O", "4c", 0.2009, 0.7224, 0.2555], ["O", "4c", 0.2032, 0.8576, 0.3379], ["O", "4c", 0.2208, 0.5046, 0.2487], ["O", "4c", 0.2399, 0.7699, 0.6934], ["O", "4c", 0.2451, 0.6028, 0.2493], ["O", "4c", 0.2478, 0.1779, 0.6922]]}}, "values": {"volume_Å3_per_atom": 11.35, "density_g_per_cm3": 4.31, "formation_energy_eV_per_atom": -2.43, "cohesive_energy_eV_per_atom": 5.62, "band_gap_eV": 3.81, "least_direct_gap_eV": 3.87, "magnetic_order": "none"}, "measured": ["The calculation began from the structure of COD 4326211 (Inorganic Chemistry, 2011, doi:10.1021/ic2008254)."], "notes_on_the_results": {"notes": ["Relaxed Ca₁₀Ge₁₆B₆O₅₁: space group Pba2, 166 atoms in the primitive cell, 11.35 Å³ per atom, 4.31 g/cm³", "Neighbours: Ca1 and Ca3 have 8 O (7 at 2.27 to 2.64 and 1 at 3.03 to 3.17 Å) [more O from 3.37 Å]. Ca2 has 8 O at 2.44 to 2.61 Å. Ca4 has 8 O at 2.35 to 2.59 Å. Ca5 has 8 O (7 at 2.29 to 2.48 and 1 at 3.03 Å). Ge1, Ge2, Ge4, Ge5, Ge6 and Ge8 have 4 O at 1.74 to 1.80 Å [GeO₄ tetrahedron, angles 102 to 122°]. Ge3 and Ge7 have 6 O at 1.86 to 1.92 Å [GeO₆ octahedron, angles 84 to 96°]. B1, B2 and B3 have 4 O at 1.38 to 1.58 Å. O1 has 2 Ge at 1.80 Å (129° apart) and 2 Ca at 3.03 Å. O2, O4, O8, O11, O13, O16, O17, O18, O19, O20, O23 and O25 have 2 Ge at 1.74 to 1.92 Å (120 to 126° apart) and 1 Ca at 2.27 to 2.49 Å. O3, O9, O12, O14, O22, O24 and O26 have 1 B at 1.53 to 1.58 Å, 1 Ge at 1.74 to 1.77 Å (B–O–Ge 121 to 127°) and 2 Ca at 2.37 to 2.64 Å. O5, O15 and O21 have 1 B at 1.38 to 1.39 Å and 3 Ca at 2.35 to 2.60 Å. O6 has 2 B at 1.46 Å (132° apart) and 2 Ca at 2.28 and 2.47 Å. O7 and O10 have 2 Ge at 1.76 to 1.77 Å (125 to 127° apart) and 1 Ca at 3.03 to 3.17 Å. The shortest Ca–B distance is 3.06 Å, Ge–Ge 3.15 Å, Ca–Ge 3.32 Å and Ca–Ca 3.34 Å.", "Formation energy: −2.430 eV per atom, from fcc Ca (space group Fm-3m), Ge (space group Fd-3m), α-rhombohedral B (space group R-3m) and O₂ molecules.", "Magnetism: no moments survive from a start with parallel spins.", "Band gap (r²SCAN): 3.81 eV, indirect, from the zone-boundary point k = (0, 0, 0.5) to Γ. The least direct gap is 3.87 eV, at Γ. Here k is in the reciprocal axes of the conventional cell."]}, "run_times": {"this_calculation": ["The learned potential PET-MAD, first guess at the structure, which DFT may not use (166 atoms): 63 s on 4 vCPUs (Intel Xeon).", "r²SCAN single point, 2 runs (166 atoms): 2.7 min (8 k-points, spin-polarised) and 3.6 min (24 k-points) on 16 vCPUs.", "r²SCAN relaxation (166 atoms, 8 k-points, 5 steps): 4.2 min on 16 vCPUs (Intel Xeon).", "r²SCAN single point with band energies, 2 runs (166 atoms, 8 k-points): 4.1 min (bands at 27 k-points) and 4.5 min (bands at 23 k-points) on 16 vCPUs (AMD EPYC).", "Together these used 5.2 vCPU-hours."]}}